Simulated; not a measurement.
{"formula": "Pb5Zr4TiO15", "space_group": "P1", "property": "surface energy and band edges", "of": {"face": "(1 1 -3)", "terminations": ["4 O (out of 5 O), with 5 Pb at 0.27 Å beneath it as cut", "O (out of 5 O), with Zr4TiO5 at 1.92 Å beneath it as cut"]}, "method": {"name": "r²SCAN on a slab", "program": "dft"}, "notes": ["The cut shares one plane's atoms unevenly between the two sides, and a face that ends in a whole plane can have very different values.", "The slab's two sides differ, so its energy and stress are their means, and any pair of numbers is in the order of the terminations.", "The slab is bare and stoichiometric. A learned potential (PET-OMat) chose its cut.", "The values leave out spin–orbit coupling.", "The remaining notes are on the crystal's structure and ground state.", "In a wide-gap oxide of Ti, V, Nb, Ta, Mo or W, the gap in r²SCAN is typically 0 to 15% below the measured edge of absorption, by our tests."], "caution": "Some of these results are doubtful; see the notes after them.", "values": {"mean_surface_energy_J_per_m2": null, "ionisation_energy_eV": null, "electron_affinity_eV": null}, "structure": {"cell": {"a": 5.825, "b": 5.89, "c": 24.029, "alpha": 83.4, "beta": 90.34, "gamma": 59.96}, "sites": [["Pb", "1a", 0, 0, 0], ["Pb", "1a", 0.0568, 0.8181, 0.2904], ["Pb", "1a", 0.1704, 0.603, 0.5921], ["Pb", "1a", 0.2829, 0.4014, 0.898], ["Pb", "1a", 0.3825, 0.2033, 0.1925], ["Pb", "1a", 0.4654, 0.0055, 0.4911], ["Pb", "1a", 0.5763, 0.8034, 0.795], ["Pb", "1a", 0.6695, 0.6128, 0.0954], ["Pb", "1a", 0.7619, 0.404, 0.3856], ["Pb", "1a", 0.8738, 0.2029, 0.6939], ["Zr", "1a", 0.0475, 0.8492, 0.1472], ["Zr", "1a", 0.146, 0.6434, 0.4446], ["Zr", "1a", 0.252, 0.4439, 0.7493], ["Zr", "1a", 0.4387, 0.0493, 0.3431], ["Zr", "1a", 0.5507, 0.8425, 0.6476], ["Zr", "1a", 0.6589, 0.6446, 0.9517], ["Zr", "1a", 0.8461, 0.2439, 0.5459], ["Zr", "1a", 0.9531, 0.0431, 0.8506], ["Ti", "1a", 0.3514, 0.2534, 0.0488], ["Ti", "1a", 0.7457, 0.4535, 0.2441], ["O", "1a", 0.0075, 0.3999, 0.0098], ["O", "1a", 0.0494, 0.4025, 0.5046], ["O", "1a", 0.0565, 0.9001, 0.5018], ["O", "1a", 0.0794, 0.7062, 0.805], ["O", "1a", 0.1003, 0.2053, 0.2906], ["O", "1a", 0.1144, 0.1938, 0.7932], ["O", "1a", 0.1838, 0.0029, 0.6066], ["O", "1a", 0.2332, 0.0059, 0.1021], ["O", "1a", 0.236, 0.4917, 0.1025], ["O", "1a", 0.2819, 0.2985, 0.4009], ["O", "1a", 0.3147, 0.7889, 0.3877], ["O", "1a", 0.3374, 0.7839, 0.8954], ["O", "1a", 0.4074, 0.5973, 0.2025], ["O", "1a", 0.4556, 0.6014, 0.708], ["O", "1a", 0.4641, 0.0968, 0.7056], ["O", "1a", 0.4781, 0.9216, 0.0047], ["O", "1a", 0.5013, 0.4023, 0.0004], ["O", "1a", 0.5312, 0.3875, 0.4886], ["O", "1a", 0.5855, 0.2047, 0.8101], ["O", "1a", 0.6295, 0.2122, 0.2991], ["O", "1a", 0.6346, 0.6964, 0.2961], ["O", "1a", 0.6763, 0.5018, 0.603], ["O", "1a", 0.712, 0.9907, 0.5895], ["O", "1a", 0.707, 1.0014, 0.0952], ["O", "1a", 0.7881, 0.8005, 0.3994], ["O", "1a", 0.8536, 0.7967, 0.9083], ["O", "1a", 0.8512, 0.2954, 0.9095], ["O", "1a", 0.8807, 0.1157, 0.2015], ["O", "1a", 0.9049, 0.5947, 0.1955], ["O", "1a", 0.9396, 0.5856, 0.6906]], "relaxed_in": "r²SCAN", "starting_structure": "a calculated one from the Materials Project", "slab": {"atoms": 250, "thickness_A": 20.8, "surface_cell": {"a": 5.85, "b": 29.08, "gamma": 89.6}}}, "ground_state": {"method": "r²SCAN", "program": "dft", "energy_above_hull_meV_per_atom": 35, "magnetic_order": "none"}, "notes_on_the_results": {"notes": ["As cut, the slab has an electric field inside, from a polar cut or from charge that passes between its sides, and it wasn't relaxed. Another termination of this face needn't have one. Such a field tilts a slab's levels, and makes its energy depend on its thickness. So its figures are unreliable, and none is given as a value.", "The cut breaks 5.9 Zr–O (2.00 to 2.28 Å) and 4.7 Pb–O (2.58 to 2.81 Å) bonds per nm², besides 4.7 Pb–O (2.84 to 3.09 Å) contacts, for the two new faces together."], "on_the_method": {"known_error": "None applies, since it gives no value."}}, "run_times": {"this_property": ["The learned potential PET-OMat, first guess at the structure, which DFT may not use (50 atoms): 18 s on 4 vCPUs (AMD EPYC).", "The learned potential PET-OMat, screening and relaxations of candidate slabs, 11 runs: from 11 s (at most 128 atoms) to 24 min (at most 200 atoms, 20 faces) on 16 vCPUs, summing to 54 min.", "r²SCAN single point, 24 runs: from 33 s (50 atoms, 24 k-points) to 17 min (100 atoms, 100 k-points, cell with vacuum) on 16 vCPUs, summing to 2.2 h.", "r²SCAN single point, 10 runs (cell with vacuum): from 13 min (250 atoms, 20 k-points) to 40 min (300 atoms, 18 k-points) on 32 vCPUs (Intel Xeon), summing to 4.3 h.", "r²SCAN single point with band energies (50 atoms, 16 k-points, bands at 1 k-point): 48 s on 16 vCPUs (Intel Xeon).", "HSE06 single point with band energies (50 atoms, 16 k-points, bands at 4 k-points): 2.1 min on 32 vCPUs (Intel Xeon).", "Together these used 187 vCPU-hours.", "These runs were for 11 cuts of its faces together."]}}